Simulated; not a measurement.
{"formula": "Li4AlOsO6", "space_group": "C2", "property": "magnetic ground state among collinear orders", "method": {"name": "r²SCAN", "program": "dft", "known_error": "On insulators without a U in our tests, it told rightly whether a magnet has a net moment or is an antiferromagnet in 124 of 135, missed measured ordered moments by 0.4 μB on average, and gave an order to 9 of 22 that really have none. Its competing phases and elements may have used any of our builds. Put on one zero, their energies agreed within 0.13 meV per atom in nine of ten, but about one magnetic run in fifty ended in another state."}, "notes": ["The moments are spins alone, and a site's is that within a sphere whose radius is about 0.4 of its atom's shortest bond. That holds only a third to three quarters of a 4d or 5d ion's spin.", "A label such as O1 counts that element's sites, in the structure's order.", "The values with spin–orbit coupling rest on a further run, with no atom moved and the spins started along c. All the others leave it out.", "With spin–orbit coupling a gap in r²SCAN is usually too narrow, so it needn't be nearer the real one than the gap without.", "The magnetic orders were compared without spin–orbit coupling, which is strong on Os, and can change which is lowest."], "caution": "Some of these results are doubtful; see the notes after them.", "structure": {"cell": {"a": 5.018, "b": 8.679, "c": 5.044, "beta": 109.59}, "sites": [["Li", "2a", 0, 0, 0], ["Li", "2a", 0, 0.3189, 0], ["Li", "2a", 0, 0.6651, 0], ["Li", "2b", 0, 0.1599, 0.5], ["Al", "2b", 0, 0.8273, 0.5], ["Os", "2b", 0, 0.493, 0.5], ["O", "4c", 0.221, 0.6644, 0.7283], ["O", "4c", 0.2406, 0.8356, 0.2751], ["O", "4c", 0.2476, 0.9806, 0.7255]], "relaxed_in": "r²SCAN", "starting_structure": "a calculated one from the Open Quantum Materials Database"}, "values": {"magnetic_order": "antiferromagnetic", "kind_of_order_is_decided_in_this_method": true, "net_moment_μB_per_formula_unit": 0.0, "site_moments_μB": {"Os": [1.39, -1.39], "O1": [0.11, -0.11], "O2": [0.12, -0.12], "O3": [0.12, -0.12]}, "with_spin_orbit": {"sizes_of_spin_moments_μB": {"Os": 1.34}}, "without_it_on_the_same_k_points": {"sizes_of_spin_moments_μB": {"Os": 1.39}}, "list_of_orders": [{"order": "the ground state's order (spins opposed in 2/3 of the Os–Os pairs at 5.01 Å, none at 5.05 Å and all at 5.80 Å)", "energy_meV_per_magnetic_atom": -18.4}, {"order": "spins opposed in 2/3 of the Os–Os pairs at 5.01 Å, all at 5.05 Å and all at 5.80 Å", "energy_meV_per_magnetic_atom": -17.7}, {"order": "spins opposed in 2/3 of the Os–Os pairs at 5.01 Å, all at 5.05 Å and none at 5.80 Å", "energy_meV_per_magnetic_atom": -15.9}, {"order": "spins opposed in 2/3 of the Os–Os pairs at 5.01 Å, none at 5.05 Å and none at 5.80 Å", "energy_meV_per_magnetic_atom": -15.3}, {"order": "parallel spins", "energy_meV_per_magnetic_atom": 0}]}, "ground_state": {"method": "r²SCAN", "program": "dft", "energy_above_hull_meV_per_atom": 1}, "notes_on_the_results": {"notes": ["By their coarse meshes of k-points, the list's energies can be several meV off.", "Spins are opposed in 2/3 of the Os–Os pairs at 5.01 Å and in none at 5.04 Å. The spins form alternating (110) layers, 4.2 Å apart.", "This is the lowest state found from seven collinear starts. The list's distances and energies, per Os, are from rougher runs with fewer k-points, on the structure relaxed from parallel spins. With the two compared states relaxed and with the full k-points, this state lies 18.4 meV per Os below parallel spins. The list leaves out further states, from −5.4 up.", "By our own fit to the orders' energies, the Os–Os pairs at 5.01 Å favour opposed spins, yet this order has 1/3 of them parallel. So a non-collinear order, which this search leaves out, may be lower.", "Without a U, the gap in r²SCAN of a compound with moments on an open d shell can be several times too narrow."]}}